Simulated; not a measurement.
{"fragment": "SiH3Cl", "formula": "SiH3Cl", "covered_by": "Mo*, 24 in the cell, or 17.7 a nm²", "face": "Mo₃Si(110)", "about": "Part of a network of reactions for the thermal atomic layer deposition of Mo3Si on itself. The slab was cut from the crystal at rev-vdW-DF2's lattice (a = 4.891 Å), and is 6.7 Å thick, with its lowest 44% of atoms held and Si outermost. In rev-vdW-DF2 it had the lowest surface energy of 15 endings of 5 low-index faces that aren't polar, each in its smallest cell, at chemical potentials midway between those of the film's equilibria with its two neighbouring solids. In rev-vdW-DF2's tests of this slab with Cl, CO and an adatom, a finer k-mesh than the energies' moved an energy of adsorption by up to 0.008 eV (0.5%), a wider cell (where the site was the same) by 0.005 eV (0.3%), and more held layers by 0.05 eV (3.1%), where the percentages are of those energies' mean size.", "method": "Plane-wave PAW DFT in our DFT code. rev-vdW-DF2 made the structures and vibrations, from starts that learned potentials proposed, and r²SCAN+rVV10, optB88-vdW and RPBE are single points on those structures. optB88-vdW is close kin to rev-vdW-DF2, so their agreement shows little. RPBE has no dispersion, so it binds large fragments too weakly, to the slab and to each other. A star marks what is adsorbed. Energies are electronic, with no zero-point energy unless they say so. PET-MAD ran with D3 dispersion. The slab is Mo48Si24, with its lowest 32 atoms held, in a cell of 1.35 nm² by 27.5 Å, with a dipole correction. Its k-mesh is 2×2 shifted for structures and 3×3 shifted for energies, which are extrapolated from a Gaussian smearing of 0.2 eV. Each energy had a search for lower electronic states. rev-vdW-DF2's also tested for a magnet, and the other methods have spin only where it found one. In a bond or a structure the slab's atoms are marked (s) and the layer's (l), and z is from the slab's highest atom under the layer alone. Atoms count as bonded within 1.22 times the sum of their covalent radii plus 0.1 Å, and hollows of different stacking aren't told apart. Wavenumbers are with the slab held still, so by the reduced mass the stretch of a bond to one of its atoms is too low, by up to about half where that atom is much the lighter. The layer is held still too, so the stretch of a heavy atom's bond to one of its light atoms can be several times too low. The layer serves as the surface. Its atoms stay near their places in the lowest arrangement found in which all touch the slab, and none of the slab's moves by over about 1.8 Å. Each energy is taken against that layer alone. Whatever the equation names is added to the whole layer. Whether such a layer would form, or last at a process's temperature, isn't tested here.", "the_layer_alone_in_rev-vdW-DF2": {"copies_by_their_bonds": {"Mo to 3 Mo and 3 Si": 8, "Mo to 2 Mo and 2 Si": 8, "Mo to 1 Si": 8}, "contacts_of_bonding_length_between_copies": {"Mo–Mo": 80}}, "known_errors": ["Against 9 binding energies of H, O and small molecules on Ru, Rh and Ir, derived from measurements, the mean absolute error was 0.33 eV (29% of the mean size) in rev-vdW-DF2, 0.49 (43%) in r²SCAN+rVV10, 0.33 (29%) in optB88-vdW and 0.29 (25%) in RPBE. In rev-vdW-DF2, all of them were too strong. RPBE's error is mostly that of NH₃ and two alkanes, which it binds too weakly or not at all. In rev-vdW-DF2, 7 differences between them of over 0.2 eV (0.61 on average) were 25% off, and 100% had the right sign. So rev-vdW-DF2 missed our pass mark (0.2 eV and 25%, with differences under 50% off and 85% right in sign). Trends between faces are barely tested. No measured case had a halogen, a precursor or a large ligand, or was on Mo or a compound.", "That check is of clean faces. Among spectators only two values were checked, water's binding among O on Ru and CO's barrier to burning among O on Rh (with 0.44 of a layer, against the measured 0.5), and the mean absolute error was 0.18 eV (20% of the mean size) in rev-vdW-DF2, 0.33 (37%) in r²SCAN+rVV10, 0.18 (21%) in optB88-vdW and 0.27 (30%) in RPBE. These are too few for a pass.", "A lower arrangement may exist. A fragment that is no step's reactant has seldom had such a start.", "Of 161 random states and tops on covered faces, a search twice as long from another seed found one lower by over 0.1 eV for 29 (18%), by 1.12 eV at most, and only a higher one for 25. It found one for 1 of the 2 that had none.", "In 14 random cases with no spin in the narrower cells, VASP's r²SCAN+rVV10 gave the saddles' heights over their two ends within 0.008 eV of this program's on average (1.0% of their mean size), and 0.04 eV at worst."], "search": "The learned potential PET-MAD relaxed 40 starts. The starts brought the free molecule down onto the layer, so a lower form may lie behind a barrier. Another learned potential relaxed the lowest again, with more starts. DFT relaxed 4 of the proposed structures.", "reaction": "SiH3Cl(g) → SiH3Cl*", "its_energy_eV": {"covered": {"rev-vdW-DF2": -0.84, "r²SCAN+rVV10": -0.96, "optB88-vdW": -0.89, "RPBE": -0.24, "range": "0.72 eV, 98% of their mean size (0.12 eV without RPBE)", "signs": "agree"}, "clean": {"rev-vdW-DF2": -1.57, "r²SCAN+rVV10": -1.69, "optB88-vdW": -1.43, "RPBE": -0.9}}, "rise_from_the_clean_face_eV": {"rev-vdW-DF2": 0.73, "r²SCAN+rVV10": 0.73, "optB88-vdW": 0.54, "RPBE": 0.66, "range": "0.19 eV, 29% of their mean size (0.19 eV without RPBE)", "signs": "agree"}, "in_rev-vdW-DF2": {"bonded": "Cl to 1 Mo", "bonded_on_the_clean_face": "Si to 2 Mo and 2 Si; H to 1 Mo (×2)", "bonds_to_the_slab_Å": {"Cl5–Mo(l)": [2.54]}, "own_bonds_Å": {"Si1–H2": 1.48, "Si1–H3": 1.48, "Si1–H4": 1.49, "Si1–Cl5": 2.15}, "bader_charge_e": -0.05, "bader_charges_e": {"Si1": 2.63, "H2": -0.64, "H3": -0.64, "H4": -0.64, "Cl5": -0.75}, "work_function_eV": {"the_layer_alone": 4.19, "with_it": 3.72}, "wavenumbers_cm-1": "23 38 52 82 157 182 431 577 595 849 873 889 2153 2198 2219", "structure_Å": "Si1 0.00 0.00 5.69; H2 0.66 -1.22 5.17; H3 -1.36 0.23 5.16; H4 0.07 0.11 7.18; Cl5 1.19 1.67 5.06; Mo(l) 1.01 1.39 2.54"}, "notes": ["SiH3Cl* is bound differently on the clean face (Si to 2 Mo and 2 Si; H to 1 Mo (×2)), so the two faces' values are of unlike states."], "doubts": ["Some of these results are doubtful; see the notes after them."], "notes_on_the_results": {"doubts": ["In rev-vdW-DF2 3 of 4 starts of SiH3Cl* didn't stay as they were. The lowest of those became SiH* + Cl* + 2 H*, 5.17 eV below the given state, which may be short-lived.", "On PET-MAD 40 of 40 starts of SiH3Cl* broke up, so it may split as it lands. Its state is only the lowest that stayed whole."]}, "run_times": ["a search for a fragment's layers with the learned potential PET-MAD (100 atoms): 3,486 s on 16 vCPUs (AMD EPYC).", "anneals by molecular dynamics, and relaxations with a learned potential, and not DFT (96 atoms): 92 s on one shared H100.", "relaxations with a learned potential, and not DFT, 2 runs (96 to 101 atoms): 1 to 12 s each on one shared H100.", "rev-vdW-DF2 relaxation of a slab in our DFT code, 8 runs (96 to 101 atoms): 214 to 1,289 s each on 16 vCPUs (AMD EPYC, Intel Xeon).", "rev-vdW-DF2 single point on a slab in our DFT code, with a search for lower electronic states, 4 runs (96 to 101 atoms): 47 to 1,246 s each on 16 vCPUs (AMD EPYC, Intel Xeon).", "a search for a fragment's poses with the learned potential PET-MAD (101 atoms): 369 s on 16 vCPUs (Intel Xeon).", "r²SCAN+rVV10 single point on a slab in our DFT code, with a search for lower electronic states, 2 runs (96 to 101 atoms): 383 to 824 s each on 16 vCPUs (Intel Xeon).", "optB88-vdW single point on a slab in our DFT code, with a search for lower electronic states, 2 runs (96 to 101 atoms): 114 to 324 s each on 16 vCPUs (Intel Xeon).", "RPBE single point on a slab in our DFT code, with a search for lower electronic states, 2 runs (96 to 101 atoms): 61 to 111 s each on 16 vCPUs (AMD EPYC, Intel Xeon).", "rev-vdW-DF2 force constants of an adsorbate by finite differences in our DFT code (101 atoms): 1,105 s on 16 vCPUs (Intel Xeon)."]}